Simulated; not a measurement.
{"formula": "RuIr3", "space_group": "I4/mmm", "property": "Mössbauer parameters", "of": {"nucleus": "99Ru"}, "method": {"name": "r²SCAN", "program": "dft", "known_error": "In our tests its isomer shifts missed 11 measured ones by 0.06 mm/s on average, of a range of 1.9."}, "notes": ["The parameters are for atoms at rest. Velocities are for the γ ray of 89.4 keV.", "The isomer shift is against Ru metal, from the density at the nucleus by a straight line that is fitted to the measured shifts of 11 sites. Four of those are complex ions, which we calculated in salts of our own choice.", "The values leave out spin–orbit coupling."], "values": {"sites": {"Ru": {"isomer_shift_mm_per_s": -0.2, "quadrupole_coupling_mm_per_s": 0}}}, "structure": {"cell": {"a": 3.826, "c": 7.658}, "sites": [["Ru", "2a", 0, 0, 0], ["Ir", "2b", 0, 0, 0.5], ["Ir", "4d", 0, 0.5, 0.25]], "relaxed_in": "r²SCAN", "starting_structure": "a calculated one from the Materials Project"}, "ground_state": {"method": "r²SCAN", "program": "dft", "energy_above_hull_meV_per_atom": 4, "magnetic_order": "none"}, "notes_on_the_results": {"notes": ["By Löwdin's projections, Ru's d orbitals hold 7.23 electrons. These counts move charge from anions to cations, so they compare only between sites with like neighbours, and to about 0.03 electron."]}, "run_times": {"this_property": ["r²SCAN single point with electric field gradients (4 atoms, 18,000 k-points): 18 s on 16 vCPUs (AMD EPYC).", "r²SCAN single point with electric field gradients (4 atoms, 6,615 k-points): 20 s on 4 vCPUs (AMD EPYC).", "r²SCAN single point (4 atoms, 3,456 k-points): 19 s on 4 vCPUs (AMD EPYC).", "Together these used 7.4 vCPU-minutes."]}}